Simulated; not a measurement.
{"formula": "Cs3Ag2PbF9", "space_group": "P-3m1", "property": "relaxed structure and formation energy", "method": {"name": "r²SCAN", "program": "dft", "known_error": "On oxides and halides in our tests, it missed measured formation enthalpies by 0.07 eV per atom and volumes by 1% on average. Its competing phases and elements may have used any of our builds. Put on one zero, their energies agreed within 0.13 meV per atom in nine of ten, but about one magnetic run in fifty ended in another state."}, "notes": ["A learned potential took the relaxation's first steps, and DFT finished it. No distortion of lower symmetry was looked for, except any that an order of spins or orbitals brings, so the crystal may be unstable against one.", "The values with spin–orbit coupling rest on a further run, with no atom moved and the spins started along c. All the others leave it out. In our tests on four compounds of Pb, formation energies lay 0.12 eV per atom below measured enthalpies on average without the coupling, and 0.03 below with it.", "The hull is built from a list of measured and predicted phases of these elements, in the same method. Most of those were relaxed by a learned potential and then loosely by DFT, which in a few left the potential's cell as it was.", "In our tests the cohesive energies of 22 transition metals missed by 0.4 eV per atom on average, and a compound carries its elements' errors in proportion.", "Without spin–orbit coupling, which lowers free atoms of Tl, Pb, Bi and Po, the cohesive energy is too high.", "A label such as Cs1 counts that element's sites, in the structure's order.", "The formation energy is relative to bcc Cs, fcc Ag, fcc Pb and F₂ molecules.", "Our list of phases has no other structure of this formula, so none was compared.", "Without a U, r²SCAN can turn an insulating oxide or halide with moments into a metal.", "r²SCAN can give a metal moments that are too large, or that the real one lacks, and can choose the wrong order."], "caution": "Some of these results are doubtful; see the notes after them.", "structure": {"cell": {"a": 6.411, "c": 7.92}, "sites": [["Cs", "1a", 0, 0, 0], ["Cs", "2d", "1/3", "2/3", 0.3144], ["Ag", "2d", "1/3", "2/3", 0.839], ["Pb", "1b", 0, 0, 0.5], ["F", "3e", 0.5, 0, 0], ["F", "6i", 0.1681, 0.8319, 0.6675]], "relaxed_in": "r²SCAN", "before_relaxation": {"source": "a calculated one from the Alexandria database", "space_group": "P-3m1", "cell": {"a": 6.525, "c": 8.064}, "sites": [["Cs", "1a", 0, 0, 0], ["Cs", "2d", "1/3", "2/3", 0.3101], ["Ag", "2d", "1/3", "2/3", 0.8367], ["Pb", "1b", 0, 0, 0.5], ["F", "3e", 0.5, 0, 0], ["F", "6i", 0.166, 0.834, 0.6651]]}}, "values": {"formation_energy_eV_per_atom": -2.284, "energy_above_hull_meV_per_atom": 16, "cohesive_energy_eV_per_atom": 3.52, "band_gap_eV": 0.0, "states_at_fermi_level_per_eV_per_atom": 0.27, "unenhanced_sommerfeld_coefficient_mJ_per_K2_per_mol_of_atoms": 0.65, "density_g_per_cm3": 5.85, "volume_Å3_per_atom": 18.79, "magnetic_order": "antiferromagnetic", "kind_of_order_is_decided_in_this_method": true, "net_moment_μB_per_formula_unit": 0.0, "formation_energy_with_spin_orbit_eV_per_atom": -2.262, "band_gap_with_spin_orbit_eV": 0.0, "states_at_fermi_level_with_spin_orbit_per_eV_per_atom": 0.27, "dimensions_of_bonding": 3, "is_polar": false, "nearest_neighbours_Å": {"Ag–F": 2.25, "Pb–F": 2.29, "Cs–F": 3.1}, "neighbours": {"Cs1": "12 F (6 at 3.21 and 6 at 3.23 Å) [CsF₁₂ cuboctahedron]", "Cs2": "12 F (3 at 3.10, 6 at 3.21 and 3 at 3.34 Å) [CsF₁₂ cuboctahedron]", "Ag": "6 F (3 at 2.25 and 3 at 2.28 Å) [AgF₆ octahedron]", "Pb": "6 F at 2.29 Å [PbF₆ octahedron]", "F1": "2 Ag at 2.25 Å (180° apart) and 4 Cs (2 at 3.10 and 2 at 3.21 Å)", "F2": "1 Ag at 2.28 Å, 1 Pb at 2.29 Å (Ag–F–Pb 179°) and 4 Cs (2 at 3.21, 1 at 3.23 and 1 at 3.34 Å)"}, "shortest_distances_of_other_pairs_Å": {"Cs–Ag": 3.77, "Cs–Pb": 3.96}, "lowest_mixture_of_other_formulas": [{"formula": "Cs2PbF6", "space_group": "P-3m1", "share_of_atoms": 0.6, "formation_energy_eV_per_atom": -2.656, "structure_is_by_analogy": true}, {"formula": "Cs3Ag2F7", "space_group": "Ccce", "share_of_atoms": 0.267, "formation_energy_eV_per_atom": -2.225, "structure_is_by_analogy": true}, {"formula": "Ag2F", "space_group": "P-3m1", "share_of_atoms": 0.133, "formation_energy_eV_per_atom": -0.847, "structure_is_from": "the Materials Project"}], "energy_above_that_mixture_meV_per_atom": 16}, "notes_on_the_results": {"notes": ["The states at the Fermi level are averaged over about 0.1 eV. Its bands overlap so little that this average may be what gives it most of them, so they and the Sommerfeld coefficient are only rough.", "Through its 6 F, Ag shares corners with 3 Ag (Ag–F–Ag 180°) and 3 Pb. Through its 6 F, Pb shares corners with 6 Ag. That count leaves out Cs.", "It has no gap, as the valence and conduction bands overlap, by at least 0.08 eV.", "With spin–orbit coupling it has no gap, as the valence and conduction bands overlap by at least 0.08 eV. Without it there is none, as they overlap by at least 0.08 eV. The two overlaps come from different k-points, so a change in them needn't all be the coupling's."]}, "run_times": {"relaxation_and_ground_state": ["The learned potential PET-MAD, first guess at the structure, which DFT may not use (15 atoms): 10 s on 4 vCPUs (Intel Xeon).", "r²SCAN single point, 10 runs (15 atoms): from 5 s (100 k-points, light settings) to 47 s (100 k-points, spin-polarised, light settings) on 4 vCPUs, summing to 3.8 min.", "r²SCAN single point, 12 runs (spin-polarised): from 9 s (30 atoms, 36 k-points, light settings) to 46 s (30 atoms, 72 k-points, light settings) on 16 vCPUs (Intel Xeon), summing to 4.7 min.", "r²SCAN relaxation (15 atoms, 144 k-points, spin-polarised, 4 steps): 11 s on 16 vCPUs (Intel Xeon).", "r²SCAN single point with band energies, 3 runs (30 atoms, 243 k-points, spin-polarised): from 18 s (bands at 11 k-points) to 2.1 min (bands at 81 k-points) on 16 vCPUs, summing to 2.7 min.", "r²SCAN single point with density of states (30 atoms, 50 k-points, 400-point k-mesh for the density of states, spin-polarised): 60 s on 16 vCPUs (Intel Xeon).", "r²SCAN+SOC single point with density of states (30 atoms, 50 k-points, 400-point k-mesh for the density of states): 94 s on 16 vCPUs (Intel Xeon).", "r²SCAN+SOC single point with band energies (30 atoms, 50 k-points, bands at 10 k-points): 90 s on 16 vCPUs (Intel Xeon).", "Together these used 3.4 vCPU-hours."]}}